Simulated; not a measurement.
{"formula": "V6Mn2Al", "space_group": "C2/m", "property": "magnetic ground state among collinear orders", "method": {"name": "r²SCAN", "program": "dft", "known_error": "On metals of V to Ni other than oxides and halides in our tests, it told rightly whether a magnet has a net moment or is an antiferromagnet in 82 of 96, made strong magnets' net moments 14% too large on average, and gave moments to 13 of 22 that have no magnetic order. Its competing phases and elements may have used any of our builds. Put on one zero, their energies agreed within 0.13 meV per atom in nine of ten, but about one magnetic run in fifty ended in another state."}, "notes": ["The moments are spins alone, and a site's is that within a sphere whose radius is about 0.4 of its atom's shortest bond.", "A label such as V1 counts that element's sites, in the structure's order.", "Plain r²SCAN's moments in the antiferromagnetic metals that we tested were about right where the measured ones are large, but 1 to 2 μB too high where those are about 2 μB or less. Plain r²SCAN also gives moments, small or large, to many metals that have no magnetic order."], "caution": "Some of these results are doubtful; see the notes after them.", "values": {"magnetic_order": "antiferromagnetic", "kind_of_order_is_decided_in_this_method": true, "net_moment_μB_per_formula_unit": 0.0, "site_moments_μB": {"V1": [0.92, -0.92], "V2": [1.24, -1.24], "V3": [0.39, -0.39], "Mn": [2.58, -2.58], "Al": [0.04, -0.04]}, "list_of_orders": [{"order": "the ground state's order (spins opposed in all of the Mn–V2 pairs at 2.53 Å, all of the V2–V2 pairs at 2.54 Å, all of the V1–V2 pairs at 2.59 Å and 1/3 of the V1–V1 pairs at 3.00 Å)", "energy_meV_per_magnetic_atom": -60}, {"order": "spins opposed in all of the Mn–V2 pairs at 2.53 Å, all of the V2–V2 pairs at 2.54 Å, all of the V1–V2 pairs at 2.59 Å and none of the V1–V1 pairs at 3.00 Å", "energy_meV_per_magnetic_atom": -46}, {"order": "spins opposed in all of the Mn–V2 pairs at 2.53 Å, all of the V2–V2 pairs at 2.54 Å, none of the V1–V2 pairs at 2.59 Å and 1/3 of the V1–V1 pairs at 3.00 Å (0.4 to 1.1 μB on V)", "energy_meV_per_magnetic_atom": -10.0}, {"order": "spins opposed in all of the Mn–V2 pairs at 2.53 Å, none of the V2–V2 pairs at 2.54 Å, none of the V1–V2 pairs at 2.59 Å and none of the V1–V1 pairs at 3.00 Å (0.6 to 0.9 μB on V)", "energy_meV_per_magnetic_atom": 0}]}, "structure": {"cell": {"a": 9.364, "b": 3.006, "c": 8.967, "beta": 108.85}, "sites": [["V", "4i", -0.0033, 0, 0.3315], ["V", "4i", 0.3229, 0, 0.113], ["V", "4i", 0.3359, 0, 0.4473], ["Mn", "4i", 0.3309, 0, 0.7704], ["Al", "2a", 0, 0, 0]], "relaxed_in": "r²SCAN", "starting_structure": "a calculated one from the Alexandria database"}, "ground_state": {"method": "r²SCAN", "program": "dft", "energy_above_hull_meV_per_atom": 77}, "notes_on_the_results": {"notes": ["By their coarse meshes of k-points, the list's energies can be several meV off.", "Spins are opposed in all of the Mn–V2 pairs at 2.53 Å and in all of the V2–V2 pairs at 2.54 Å.", "This is the lowest state found from 74 collinear starts. The list's distances and energies, per magnetic atom, are from rougher runs with fewer k-points, on one structure close to the final one. With the two compared states relaxed and with the full k-points, this state lies 48 meV per magnetic atom below the state without moments. The list leaves out further states, from +44 up. The atoms that count as magnetic here are 2/3 of the V and all of the Mn."]}}